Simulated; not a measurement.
{"material": "amorphous In₂O₃", "defect": "interstitial Li", "method": "These results are calculated by density functional theory, in the hybrid HSE06 unless a key names another functional. The film is modelled by 6 periodic cells, with no surface, which were chosen from 8 for a low energy and a wide gap. First the learned potential PET-MAD-S 1.6 quenched them from the melt at about 60 K/ps, with springs to keep hot anions from pairing. r²SCAN then aged each by keeping whichever of over 100 local disturbances lowered it, and r²SCAN+rVV10 relaxed it to zero stress. Plain r²SCAN then relaxed its atoms once more. Each site is a random hollow of a cell. The film only relaxes about the defect, and isn't melted or annealed with it, so an impurity that was there during growth may be bonded otherwise. The search can move the defect by a bond or more, and to another place at each charge. Our plane-wave PAW DFT code relaxed each charge at fixed volume and spin, first in r²SCAN (500 eV) from distorted starts and from the neighbouring charges' structures, and then in HSE06 (450 eV) from the best of those, at the k-point (¼, ¼, ¼), with Γ too for the band edges. Spin–orbit coupling and zero-point motion are left out. Charged cells have Kumagai and Oba's correction, and vertical levels that of Gake et al., both in our own code, with the film's dielectric constants from perturbation theory in r²SCAN, at Γ in one to three of its cells.", "known_error": "In our tests, mostly on vacancies, H and main-group guests in oxides and nitrides, a site's thermodynamic level in HSE06 moved by 0.05 eV in VASP at the same structures (root mean square), by 0.2 in a cell four times as large, and by 0.2 with 60% more starts, which moved a mean of six sites by 0.1. Most hardly moved, and a few by 1 eV or more. Those starts moved HSE06's vertical levels by 0.4 eV, and formation energies in both HSE06 and r²SCAN by 0.2, apart from two sites in Si₃N₄. Where we compared them, HSE06's gaps of such cells lay from about 1.5 eV under measured ones (SiO₂ and AlN) to about 1 over (Nb₂O₅), so whether a level near an edge is in a real film's gap isn't settled.", "check_against_measurements": "In HSE06, eleven vertical levels in amorphous oxides were 0.9 eV from measured absorption, photoemission and detrapping energies (root mean square), which misses our bar of 0.6, though an absorption also has the attraction that these leave out. The error in a change was 1.2 eV, against 2.1 for predicting none. HSE06's thermodynamic levels in two silicate glasses failed against redox potentials in melts: under 80% of pairs were in order, and changes were worse than predicting none. A melt compensates each charge and these cells don't, and the errors follow the defect's charge, by about 1 eV for each unit.", "definitions": "A level is the Fermi level at which two relaxed charges are equal in energy, whatever barrier lies between them. A vertical level keeps the atoms of its first charge, and has no attraction between electron and hole. Each method's edges are its own highest filled and lowest empty levels of the same cell with nothing added. They can be tail states, and they and the film's own traps can lie on the miscoordinated atoms that a fast quench leaves. U is the level at which a charge gains an electron less that at which it loses one. It is given only at sites where every carrier is on or beside the defect, and the spin on the Li changes in both steps with no bond between anions made or broken, so its mean needn't be the difference of the mean levels. A carrier counts as spread if under about half of it lies in a sphere of 15 atoms' volume. So small a cell can't hold a shallow, hydrogen-like state. A state with no unpaired electron is spin-restricted. Each method has its own state of each charge, which is the lowest that it found, except that one with a spread carrier has to be 0.7 eV lower to count, and one with a carrier trapped elsewhere 0.5 eV. Charges that weren't tried can be lower, as the film itself can trap further carriers. A bond is any contact within 0.45 Å of the covalent radii's sum that no third atom bridges at over 80°. Formation energies have the Fermi level at the method's own valence edge, and exchange atoms with bcc Li. They leave out what the glass itself gained, where undoing the defect shows a gain. If the Li held all the change, its formal valence would be the charge.", "charges_tried": ["+1", "0"], "sites": 6, "levels": [{"charges": "+1/0", "above_valence_edge_in_hse06_ev": null, "below_conduction_edge_in_hse06_ev": null, "above_valence_edge_by_site_in_hse06_ev": [null, null, null, null, null, null], "notes_on_hse06": ["At all 6 sites there is no value, as a carrier is spread over the cell at charge 0."]}], "states_in_hse06": [{"charge": "+1", "sites_where_it_is_the_lowest_of_the_charges_tried_somewhere_in_the_gap": 6, "sites_by_unpaired_electrons": {"0": 6}, "bonds_of_the_added_Li": {"O": {"mean_number": 3.8, "mean_length_angstrom": 1.98}}, "formation_energy_in_r2scan_ev": {"mean": -4.03, "standard_deviation": 0.28, "sites": 6}}, {"charge": "0", "sites_by_where_its_carriers_lie": {"some spread over the cell": 6}, "sites_where_it_is_the_lowest_of_the_charges_tried_somewhere_in_the_gap": 0}], "film": {"cells": 6, "atoms_in_a_cell": {"In": 42, "O": 63}, "atoms_of_all_its_cells_by_number_of_bonds_in_r2scan": {"In": {"4": 3, "5": 90, "6": 153, "7": 6}, "O": {"3": 90, "4": 288}}, "density_in_r2scan_rvv10_g_per_cm3": 7.04, "static_dielectric_constant_in_r2scan": 15.31, "electronic_dielectric_constant_in_r2scan": 4.63, "gap_in_hse06_ev": 2.12, "gap_in_r2scan_ev": 1.12, "cells_found_to_trap_one_hole_stably_with_nothing_added_in_hse06": "6 of 6", "level_of_that_hole_above_valence_edge_in_hse06_ev": {"mean": 0.68, "standard_deviation": 0.09, "sites": 6}, "cells_found_to_trap_one_electron_stably_with_nothing_added_in_hse06": "0 of 6"}, "run_times": ["a batch of r²SCAN relaxations in our DFT code, 44 runs (105 to 106 atoms): 16 to 933 s each on 16 vCPUs (AMD EPYC).", "a batch of r²SCAN single points in our DFT code, 6 runs (105 atoms): 11 to 14 s each on 16 vCPUs (AMD EPYC).", "a batch of HSE06 relaxations in our DFT code, 24 runs (105 to 106 atoms): 71 to 1,067 s each on 16 vCPUs (AMD EPYC).", "a batch of HSE06 single points in our DFT code, 6 runs (105 atoms): 35 to 50 s each on 16 vCPUs (AMD EPYC)."]}